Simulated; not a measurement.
{"formula": "LaAlSe3", "space_group": "C2/m", "property": "electric field gradients and quadrupole couplings", "method": {"name": "r²SCAN+rVV10", "program": "dft", "known_error": "In our tests on 74 crystals, 83 quadrupole couplings of various elements lay typically 10% from the measured ones, and within 25% four times in five, though small ones can be far off."}, "notes": ["The gradients are for atoms at rest. Vzz is the tensor's principal value of largest size. A coupling is the size of eQVzz/h, for the isotope's tabulated quadrupole moment Q (Stone, IAEA, INDC(NDS)-0833, 2021). A site's number counts its element's sites in the structure's order.", "The remaining notes are on the crystal's structure and ground state.", "The gap in r²SCAN+rVV10 is typically 20 to 30% too narrow, by our tests."], "caution": "Some of these results are doubtful; see the notes after them.", "values": {"sites": {"La": {"Vzz_1e21_V_per_m2": 7.46, "asymmetry": 0.48, "isotope": "139La", "quadrupole_coupling_size_MHz": 37.1, "highest_NQR_line_MHz": 7.77}, "Al": {"Vzz_1e21_V_per_m2": 1.82, "asymmetry": 0.85, "Vzz_axis": "at 81° to its shortest bond (to Se)", "isotope": "27Al", "quadrupole_coupling_size_MHz": 6.45, "highest_NQR_line_MHz": 1.75}, "Se1": {"Vzz_1e21_V_per_m2": -10.9, "asymmetry": 0.27}, "Se2": {"Vzz_1e21_V_per_m2": 13.2, "asymmetry": 0.32}}}, "structure": {"cell": {"a": 12.693, "b": 9.212, "c": 4.483, "beta": 90.7}, "sites": [["La", "4i", 0.2293, 0, 0.755], ["Al", "4g", 0, 0.3173, 0], ["Se", "4i", 0.3974, 0, 0.2526], ["Se", "8j", 0.1376, 0.1969, 0.2521]], "relaxed_in": "r²SCAN+rVV10", "starting_structure": "a calculated one from the Alexandria database"}, "ground_state": {"method": "r²SCAN+rVV10", "program": "dft", "energy_above_hull_meV_per_atom": 61, "magnetic_order": "none"}, "notes_on_the_results": {"notes": ["By Löwdin's projections, Al's p orbital along the axis of Vzz holds 0.53 electrons, and the two across it 0.58 each on average. These counts move charge from anions to cations, so they compare only between sites with like neighbours, and to about 0.03 electron. In our tests an imbalance of under 0.2 electron followed the gradient poorly.", "Where the asymmetry is near 1, Vzz's sign and axis say little."]}, "run_times": {"this_property": ["r²SCAN+rVV10 single point with electric field gradients (10 atoms, 144 k-points): 26 s on 4 vCPUs (AMD EPYC).", "r²SCAN+rVV10 single point (10 atoms, 144 k-points): 32 s on 4 vCPUs (AMD EPYC).", "Together these used 3.9 vCPU-minutes."]}}